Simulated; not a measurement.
{"formula": "YRuSb", "space_group": "Pnma", "property": "Bader charges", "method": {"name": "r²SCAN, with Bader's analysis of the density", "program": "our DFT code", "known_error": "In our tests on over 100 crystals, our DFT code's and VASP's mean charges of an element differed by 0.01 e in the median, and by about 0.3 e at most, in perchlorates, where our DFT code's match a calculation with all the electrons."}, "notes": ["A Bader charge is not an oxidation state: in a salt it's usually smaller, and in an alloy it also counts how the atoms share the space.", "Our own script averages the atoms' charges, and gives any maximum of the density on a bond between two like atoms of a non-metal or metalloid to those atoms.", "Electrons between the atoms, as in an electride, count as an atom's unless the density has a maximum there.", "The values leave out spin–orbit coupling."], "structure": {"cell": {"a": 7.212, "b": 4.569, "c": 7.689}, "sites": [["Y", "4c", 0.0083, 0.25, 0.2021], ["Ru", "4c", 0.3487, 0.25, 0.9403], ["Sb", "4c", 0.214, 0.25, 0.6089]], "relaxed_in": "r²SCAN", "starting_structure": "a calculated one from the Alexandria database"}, "values": {"mean_charges_e": {"Y": 1.64, "Ru": -1.01, "Sb": -0.63}, "mean_basin_volumes_Å3": {"Y": 15.6, "Ru": 22.4, "Sb": 25.3}}, "ground_state": {"method": "r²SCAN", "program": "our DFT code", "energy_above_hull_meV_per_atom": 117, "magnetic_order": "none"}, "run_times": {"this_property": ["Our DFT code, r²SCAN single point with Bader charges (12 atoms, 350 k-points): 15 s on 16 vCPUs (AMD EPYC)."]}}